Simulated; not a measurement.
{"series": "Core levels after adsorption of the compounds SiX4 on bare β-Si₃N₄(0001)", "what_changes": "the ligands", "about": "These values are gathered from the members' own records, and the series may have further members that aren't given here. A pair of members is compared in the methods that have both. The methods disagree on it if two put it in opposite orders, each by more than any stated margin, and it's otherwise too close to tell if one is within that margin. Signs are counted likewise. A percentage is null where the mean size is within the margin. Agreement between methods doesn't show that they're right.", "quantities": [{"quantity": "Si 2p3/2 binding energy from the clean face's vacuum level, in eV", "methods_and_checks": ["Plane-wave PAW DFT in VASP 6.6.1, as the difference of total energies with and without a core hole, corrected on a surface for the hole's periodic images. Each functional takes the same structure, which r²SCAN+rVV10 in our DFT code relaxed, mostly from a learned potential's proposal. Each element's binding energies are tied to one measured line, so the functionals' agreement on their size shows little, and it's their changes between members that test them. The runs have a frozen core, and on our test molecules r²SCAN's 2p shifts of Al, Si, P and S were on average 6 to 7% larger than all-electron PySCF's, by up to 0.6 eV, and some metals' were off by as large a share or more. A small shift whose initial- and final-state parts nearly cancel can be off by a larger one. A member with unlike atoms of an element gives the sort that its note names. Unless the quantity names an element, that atom can be of another element from one member to the next, as the one that binds comes first. Outside metals each face has its own zero, its vacuum level, so a change of binding energy between faces includes that of their potentials, and spectra wouldn't show it as it stands. Members can differ in their site and coverage, and their own records have the known errors."], "members": [{"member": "SiH4", "note": "2p3/2 of Si in SiH4, bonded to 4 H; its sort is unchecked against measurements", "r²SCAN": 106.73, "HSE06": 106.89, "PBEsol": 106.6}, {"member": "SiF4", "note": "2p3/2 of Si in SiF4, bonded to 4 F, and to N of the surface; its own record has a doubt; its sort is unchecked against measurements", "r²SCAN": 110.87, "HSE06": 111.02, "PBEsol": 110.48}, {"member": "SiCl4", "note": "2p3/2 of Si in SiCl4, bonded to 4 Cl, and to N of the surface; its own record has a doubt; its sort is unchecked against measurements. Its energy was slow to settle, probably as electrons drifted into a level that the hole pulls down, so every functional's value may include some or all of that transfer.", "HSE06": 110.15, "PBEsol": 109.58}, {"member": "SiMe4", "note": "2p3/2 of Si in SiMe4, bonded to 4 C; its sort is unchecked against measurements", "r²SCAN": 106.66, "HSE06": 106.7, "PBEsol": 106.63}, {"member": "Si(OEt)4", "note": "2p3/2 of Si in Si(OEt)4, bonded to 4 O, and to N of the surface; its own record has a doubt; its sort is unchecked against measurements", "r²SCAN": 108.63, "HSE06": 108.66, "PBEsol": 108.41}]}, {"quantity": "shift of the named atom's line from the free molecule's, in eV", "methods_and_checks": ["Plane-wave PAW DFT in VASP 6.6.1, as the difference of total energies with and without a core hole, corrected on a surface for the hole's periodic images. Each functional takes the same structure, which r²SCAN+rVV10 in our DFT code relaxed, mostly from a learned potential's proposal. Each element's binding energies are tied to one measured line, so the functionals' agreement on their size shows little, and it's their changes between members that test them. The runs have a frozen core, and on our test molecules r²SCAN's 2p shifts of Al, Si, P and S were on average 6 to 7% larger than all-electron PySCF's, by up to 0.6 eV, and some metals' were off by as large a share or more. A small shift whose initial- and final-state parts nearly cancel can be off by a larger one. A member with unlike atoms of an element gives the sort that its note names. Unless the quantity names an element, that atom can be of another element from one member to the next, as the one that binds comes first. Outside metals each face has its own zero, its vacuum level, so a change of binding energy between faces includes that of their potentials, and spectra wouldn't show it as it stands. Members can differ in their site and coverage, and their own records have the known errors."], "members": [{"member": "SiH4", "note": "2p3/2 of Si in SiH4, bonded to 4 H; counted from free SiH4's Si bonded to 4 H; its sort is unchecked against measurements", "r²SCAN": -0.37, "HSE06": -0.21, "PBEsol": -0.5}, {"member": "SiF4", "note": "2p3/2 of Si in SiF4, bonded to 4 F, and to N of the surface; counted from free SiF4's Si bonded to 4 F; its own record has a doubt; its sort is unchecked against measurements", "r²SCAN": -1.0, "HSE06": -0.95, "PBEsol": -1.11}, {"member": "SiCl4", "note": "2p3/2 of Si in SiCl4, bonded to 4 Cl, and to N of the surface; counted from free SiCl4's Si bonded to 4 Cl; its own record has a doubt; its sort is unchecked against measurements. Its energy was slow to settle, probably as electrons drifted into a level that the hole pulls down, so every functional's value may include some or all of that transfer.", "HSE06": -0.13, "PBEsol": -0.41}, {"member": "SiMe4", "note": "2p3/2 of Si in SiMe4, bonded to 4 C; counted from free SiMe4's Si bonded to 4 C; its sort is unchecked against measurements", "r²SCAN": 0.96, "HSE06": 0.98, "PBEsol": 0.89}, {"member": "Si(OEt)4", "note": "2p3/2 of Si in Si(OEt)4, bonded to 4 O, and to N of the surface; counted from free Si(OEt)4's Si bonded to 4 O; its own record has a doubt; its sort is unchecked against measurements", "r²SCAN": 1.13, "HSE06": 1.11, "PBEsol": 1.05}]}, {"quantity": "shift from the substrate's own line, of a surface atom that the species has changed, in eV", "methods_and_checks": ["Plane-wave PAW DFT in VASP 6.6.1, as the difference of total energies with and without a core hole, corrected on a surface for the hole's periodic images. Each functional takes the same structure, which r²SCAN+rVV10 in our DFT code relaxed, mostly from a learned potential's proposal. Each element's binding energies are tied to one measured line, so the functionals' agreement on their size shows little, and it's their changes between members that test them. The runs have a frozen core, and on our test molecules r²SCAN's 2p shifts of Al, Si, P and S were on average 6 to 7% larger than all-electron PySCF's, by up to 0.6 eV, and some metals' were off by as large a share or more. A small shift whose initial- and final-state parts nearly cancel can be off by a larger one. A member with unlike atoms of an element gives the sort that its note names. Unless the quantity names an element, that atom can be of another element from one member to the next, as the one that binds comes first. Outside metals each face has its own zero, its vacuum level, so a change of binding energy between faces includes that of their potentials, and spectra wouldn't show it as it stands. Members can differ in their site and coverage, and their own records have the known errors."], "members": [{"member": "SiH4", "note": "2p3/2 of surface Si bonded to 3 N and H; its sort is unchecked against measurements", "r²SCAN": 0.11, "HSE06": 0.19, "PBEsol": 0.09}, {"member": "SiF4", "note": "2p3/2 of surface Si bonded to 3 N, and to F of the species; its own record has a doubt; its sort is unchecked against measurements", "r²SCAN": 0.92, "HSE06": 0.99, "PBEsol": 0.86}, {"member": "SiCl4", "note": "2p3/2 of surface Si bonded to 3 N, and to Cl of the species; the mean of 2 at 0.27 and 1 at 1.44 in r²SCAN; its sort is unchecked against measurements", "r²SCAN": 0.66, "HSE06": 0.74, "PBEsol": 0.62}, {"member": "SiMe4", "note": "2p3/2 of surface Si bonded to 3 N, and to C of the species; its sort is unchecked against measurements", "r²SCAN": 0.02, "HSE06": 0.07, "PBEsol": 0.02}, {"member": "Si(OEt)4", "note": "2p3/2 of surface Si bonded to 3 N, and to O of the species; the mean of 1 at 0.33 and 1 at 0.97 in r²SCAN; its own record has a doubt; its sort is unchecked against measurements", "r²SCAN": 0.65, "HSE06": 0.68, "PBEsol": 0.62}], "agreement": {"margin": 0.1, "all methods": {"on_each_member's_sign": {"agree": 3, "disagree": 0, "too_close_to_tell": 2}, "on_each_pair's_order": {"agree": 8, "disagree": 0, "too_close_to_tell": 2}}, "HSE06 against r²SCAN": {"on_each_member's_sign": {"agree": 4, "disagree": 0, "too_close_to_tell": 1}, "on_each_pair's_order": {"agree": 8, "disagree": 0, "too_close_to_tell": 2}, "mean_difference": 0.062, "mean_absolute_difference_as_percent_of_the_mean_size": 13.1, "mean_absolute_difference_in_changes_between_members_as_percent_of_their_mean_size": 5.5}, "PBEsol against r²SCAN": {"on_each_member's_sign": {"agree": 3, "disagree": 0, "too_close_to_tell": 2}, "on_each_pair's_order": {"agree": 8, "disagree": 0, "too_close_to_tell": 2}, "mean_difference": -0.03, "mean_absolute_difference_as_percent_of_the_mean_size": 6.4, "mean_absolute_difference_in_changes_between_members_as_percent_of_their_mean_size": 6.0}}}, {"quantity": "C 1s binding energy from the clean face's vacuum level, in eV", "methods_and_checks": ["Plane-wave PAW DFT in VASP 6.6.1, as the difference of total energies with and without a core hole, corrected on a surface for the hole's periodic images. Each functional takes the same structure, which r²SCAN+rVV10 in our DFT code relaxed, mostly from a learned potential's proposal. Each element's binding energies are tied to one measured line, so the functionals' agreement on their size shows little, and it's their changes between members that test them. The runs have a frozen core, and on our test molecules r²SCAN's 2p shifts of Al, Si, P and S were on average 6 to 7% larger than all-electron PySCF's, by up to 0.6 eV, and some metals' were off by as large a share or more. A small shift whose initial- and final-state parts nearly cancel can be off by a larger one. A member with unlike atoms of an element gives the sort that its note names. Unless the quantity names an element, that atom can be of another element from one member to the next, as the one that binds comes first. Outside metals each face has its own zero, its vacuum level, so a change of binding energy between faces includes that of their potentials, and spectra wouldn't show it as it stands. Members can differ in their site and coverage, and their own records have the known errors."], "members": [{"member": "SiMe4", "note": "1s of C in SiMe4, bonded to 3 H and Si, and to Si of the surface; its sort is unchecked against measurements", "r²SCAN": 290.36, "HSE06": 290.37, "PBEsol": 290.4}, {"member": "Si(OEt)4", "note": "1s of C in Si(OEt)4, bonded to 2 H, O and C; the mean of 2 at 292.07 and 2 at 292.50 in r²SCAN; its own record has a doubt; its sort is unchecked against measurements", "r²SCAN": 292.28, "HSE06": 292.3, "PBEsol": 292.24}], "agreement": {"margin": 0.1, "all methods": {"on_each_member's_sign": {"agree": 2, "disagree": 0}, "on_each_pair's_order": {"agree": 1, "disagree": 0}}, "HSE06 against r²SCAN": {"on_each_member's_sign": {"agree": 2, "disagree": 0}, "on_each_pair's_order": {"agree": 1, "disagree": 0}, "mean_difference": 0.015, "mean_absolute_difference_as_percent_of_the_mean_size": 0.0, "mean_absolute_difference_in_changes_between_members_as_percent_of_their_mean_size": 0.5}, "PBEsol against r²SCAN": {"on_each_member's_sign": {"agree": 2, "disagree": 0}, "on_each_pair's_order": {"agree": 1, "disagree": 0}, "mean_difference": 0.0, "mean_absolute_difference_as_percent_of_the_mean_size": 0.0, "mean_absolute_difference_in_changes_between_members_as_percent_of_their_mean_size": 4.2}}}]}